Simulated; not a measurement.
{"formula": "Cs2HgI4", "space_group": "P2_1/m", "property": "relaxed structure and formation energy", "method": {"name": "r²SCAN+rVV10", "program": "dft"}, "notes": ["A learned potential took the relaxation's first steps, and DFT finished it. No distortion of lower symmetry was looked for, except any that an order of spins or orbitals brings, so the crystal may be unstable against one.", "The values with spin–orbit coupling rest on a further run, with no atom moved. All the others leave it out.", "The hull is built from a list of measured and predicted phases of these elements, in the same method. Most of those were relaxed by a learned potential and then loosely by DFT, which in a few left the potential's cell as it was.", "A label such as Cs1 counts that element's sites, in the structure's order.", "The formation energy is relative to bcc Cs, solid Hg and solid I₂.", "The gap of a halide in r²SCAN+rVV10 is typically 25 to 35% too narrow, by our tests.", "With spin–orbit coupling a gap in r²SCAN+rVV10 is usually too narrow, so it needn't be nearer the real one than the gap without."], "values": {"formation_energy_eV_per_atom": -1.199, "energy_above_hull_meV_per_atom": 0, "cohesive_energy_eV_per_atom": 2.36, "band_gap_eV": 2.23, "gap_is_direct": true, "least_direct_gap_eV": 2.23, "density_g_per_cm3": 4.9, "volume_Å3_per_atom": 47.18, "magnetic_order": "none", "formation_energy_with_spin_orbit_eV_per_atom": -1.193, "band_gap_with_spin_orbit_eV": 2.05, "least_direct_gap_with_spin_orbit_eV": 2.05, "dimensions_of_bonding": 3, "is_polar": false, "nearest_neighbours_Å": {"Hg–I": 2.78, "Cs–I": 3.78}, "neighbours": {"Cs1": "9 I at 3.78 to 4.33 Å and 1 Hg at 4.14 Å", "Cs2": "8 I at 3.84 to 4.24 Å", "Hg": "4 I (1 at 2.78, 2 at 2.81 and 1 at 2.85 Å) [HgI₄ tetrahedron, angles 104 to 116°]", "I1": "1 Hg at 2.78 Å and 4 Cs (1 at 3.78, 1 at 3.84 and 2 at 4.24 Å)", "I2": "1 Hg at 2.85 Å and 5 Cs at 3.86 to 4.33 Å", "I3": "1 Hg at 2.81 Å and 4 Cs at 3.89 to 3.98 Å"}, "lowest_mixture_of_other_formulas": [{"formula": "Cs3HgI5", "space_group": "Pbca", "share_of_atoms": 0.735, "formation_energy_eV_per_atom": -1.335, "structure_is_from": "the Materials Project"}, {"formula": "Cs2Hg3I8", "space_group": "Cm", "share_of_atoms": 0.265, "formation_energy_eV_per_atom": -0.801, "structure_is_from": "the Materials Project"}], "energy_above_that_mixture_meV_per_atom": -5}, "measured": ["Measured at an unlisted temperature, in space group P2_1: a = 7.940 Å, b = 8.460 Å, c = 11.300 Å and β = 110.45° (Kristallografiya 17, 942, 1971; COD 1526210). The relaxed volume is 7.1% smaller. The relaxed crystal is more symmetric than the measured one: its cell's shape differs by strains of up to 0.4%, and its atoms are displaced by up to 0.17 Å.", "Measured on Cs2HgI4 (P21): volume 50.80 Å³/atom (diffraction)."], "structure": {"cell": {"a": 7.735, "b": 8.29, "c": 11.008, "beta": 110.67}, "sites": [["Cs", "2e", 0.1935, 0.25, 0.0357], ["Cs", "2e", 0.2991, 0.25, 0.5915], ["Hg", "2e", 0.8126, 0.25, 0.222], ["I", "2e", 0.5779, 0.25, 0.3635], ["I", "2e", 0.6376, 0.25, 0.9469], ["I", "4f", 0.0514, 0.5169, 0.2863]], "relaxed_in": "r²SCAN+rVV10", "before_relaxation": {"source": "a calculated one from the Materials Project", "space_group": "P2_1/m", "cell": {"a": 8.065, "b": 8.479, "c": 11.059, "beta": 109.97}, "sites": [["Cs", "2e", 0.2016, 0.25, 0.0414], ["Cs", "2e", 0.2872, 0.25, 0.5845], ["Hg", "2e", 0.8037, 0.25, 0.2165], ["I", "2e", 0.5856, 0.25, 0.367], ["I", "2e", 0.6305, 0.25, 0.9448], ["I", "4f", 0.0337, 0.513, 0.2769]]}}, "notes_on_the_results": {"notes": ["Another structure of this formula, one built by analogy in space group P2_1/c, lies 7 meV per atom above the crystal.", "No moments survive from a start with parallel spins.", "The band gap is direct, at Γ."], "on_the_method": {"known_error": "On compounds with a large volume per atom in our tests, it missed measured formation enthalpies by 0.06 eV per atom and volumes by 1.7% on average. Its competing phases and elements may have used any of our builds. Put on one zero, their energies agreed within 0.13 meV per atom in nine of ten, but about one magnetic run in fifty ended in another state."}}, "run_times": {"relaxation_and_ground_state": ["The learned potential PET-MAD, first guess at the structure, which DFT may not use (14 atoms): 13 s on 4 vCPUs (AMD EPYC).", "r²SCAN+rVV10 single point (14 atoms, 18 k-points, spin-polarised): 10 s on 16 vCPUs (AMD EPYC).", "r²SCAN+rVV10 single point (14 atoms, 12 k-points): 12 s on 4 vCPUs (AMD EPYC).", "r²SCAN+rVV10 relaxation, 2 runs (14 atoms): 15 s (18 k-points, 7 steps) and 18 s (72 k-points, 2 steps) on 16 vCPUs (AMD EPYC).", "r²SCAN+rVV10 single point with band energies (14 atoms, 18 k-points, bands at 68 k-points): 23 s on 16 vCPUs (AMD EPYC).", "r²SCAN+rVV10 single point with band energies (14 atoms, 18 k-points, bands at 5 k-points): 16 s on 4 vCPUs (AMD EPYC).", "r²SCAN+rVV10+SOC single point with band energies, 2 runs (14 atoms, 12 k-points): 20 s (with a search for the band edges over many further k-points) and 22 s (bands at 13 k-points) on 16 vCPUs (AMD EPYC).", "Together these used 32 vCPU-minutes."]}}